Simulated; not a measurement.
{"formula": "Zr2Pd2GaBi", "space_group": "I-42d", "property": "dielectric response", "method": {"name": "r²SCAN perturbation theory, at 0 K", "program": "dft", "known_error": "In our tests of r²SCAN on salts of Pb or Bi, without spin–orbit coupling, the static permittivity was typically 17% from the measured one and up to 68% (12 crystals), and the electronic permittivity was typically 26% too low where it was over 10 (6 crystals)."}, "notes": ["The indices and the reflectance, at normal incidence, hold well below the gap and above the vibrations, and the polarisability is by Clausius and Mossotti's relation. A single permittivity is a mean over directions, and the single index and the reflectance follow from the mean electronic permittivity. The principal indices are listed lowest first, and the birefringence is their spread.", "Tensors have x along a and y in the plane of a and b, and a Born tensor is that of the atom at its site's listed position, with a row for each direction of the field.", "The listed frequencies are harmonic, at Γ and transverse, with each degenerate set given once. Stability away from Γ wasn't calculated.", "The static permittivity is for a cell that keeps its shape, so it leaves out any part from a piezoelectric strain.", "The remaining notes are on the crystal's structure and ground state.", "Without spin–orbit coupling, the gap in r²SCAN of a compound of Pb, Bi or Po can be far wider than the real one, as it is in PbTe and Bi₂Te₃."], "caution": "Some of these results are doubtful; see the notes after them.", "structure": {"cell": {"a": 6.333, "c": 12.608}, "sites": [["Zr", "8c", 0, 0, 0.2434], ["Pd", "8d", 0.2371, 0.25, 0.125], ["Ga", "4a", 0, 0, 0], ["Bi", "4b", 0, 0, 0.5]], "relaxed_in": "r²SCAN", "starting_structure": "a calculated one from the Open Quantum Materials Database"}, "values": {"static_permittivity": 24.4, "electronic_permittivity": 20.2, "ionic_permittivity": 4.18, "refractive_index": 4.5, "principal_refractive_indices": [4.492, 4.492, 4.509], "birefringence": 0.017, "reflectance_below_the_gap": 0.405, "electronic_polarisability_Å3_per_formula_unit": 26.1, "static_permittivity_tensor": [[24.2, 0, 0], [0, 24.2, 0], [0, 0, 24.8]], "electronic_permittivity_tensor": [[20.2, 0, 0], [0, 20.2, 0], [0, 0, 20.3]], "born_charges_e": [{"site": "Zr", "mean": 2.61, "tensor": [[2.87, 0.46, 0], [0.44, 2.34, 0], [0, 0, 2.61]]}, {"site": "Pd", "mean": -3.31, "tensor": [[-3.31, 0, 0], [0, -3.3, -0.33], [0, -0.69, -3.32]]}, {"site": "Ga", "mean": 0.86, "tensor": [[0.92, 0.16, 0], [-0.16, 0.92, 0], [0, 0, 0.74]]}, {"site": "Bi", "mean": 0.54, "tensor": [[0.47, -0.23, 0], [0.23, 0.47, 0], [0, 0, 0.67]]}], "infrared_active_frequencies_cm-1": [84, 104, 106, 116, 126, 131, 162, 163, 176, 182, 187, 204, 214, 216], "permittivity_that_each_adds": [0.06, 0.15, 0.05, 0.09, 0.04, 0.02, 0.2, 0.14, 0.51, 1.12, 0.01, 0.63, 1.14, 0.02], "other_optical_frequencies_cm-1": [84, 138, 138, 138, 157, 171, 186, 192, 206], "highest_polar_longitudinal_frequency_cm-1": 225}, "ground_state": {"method": "r²SCAN", "program": "dft", "energy_above_hull_meV_per_atom": 0, "magnetic_order": "none"}, "notes_on_the_results": {"notes": ["The k-mesh may be coarse for the vibrations. It wasn't refined further, since a small error in their forces would change the static permittivity by under 4%.", "The least direct gap is only 0.56 eV in r²SCAN, whose gaps are usually too narrow, and spin–orbit coupling is left out, so the electronic permittivity and the figures that follow from it may be far off.", "Of the 4.18 that the ions add to the mean permittivity, 1.14 comes from the vibration at 214 cm⁻¹ (kinetic energy 70% Zr and 19% Pd), 1.12 from that at 182 cm⁻¹ (53% Zr, 28% Pd and 14% Ga) and 0.63 from that at 204 cm⁻¹ (53% Pd and 39% Zr). The lowest vibration that adds 0.1 or more is at 104 cm⁻¹ (46% Bi, 37% Pd and 14% Ga), and adds 0.15. The polar vibrations' mean frequency, weighted by what each adds and taken over inverse squares, is 176 cm⁻¹. That leaves out those under 104 cm⁻¹, which together add only 0.06.", "The lowest optical vibration's kinetic energy is 75% Bi, 13% Pd and 12% Zr, and the highest one's 56% Zr, 31% Pd and 10% Bi."]}, "run_times": {"this_property": ["r²SCAN DFPT Γ-point phonons, permittivity and Born charges with their ground state (12 atoms, 147 k-points, 8×8×8 k-mesh for the density and further k-points of its own for the field's response): 1.8 min on 16 vCPUs (AMD EPYC)."]}}